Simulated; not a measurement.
{"material": "amorphous SiO₂/largely crystalline HfO₂ with an oxide layer of 50% Lu and 50% Pm", "family": "dipole layers between amorphous silica and largely crystalline hafnia", "design": {"dopant": "Lu", "codopant": "Pm", "share": 50}, "added_cations_1e14_per_cm2": {"Lu": 3.63, "Pm": 3.63}, "method": "Learned potentials made this structure. NEP89 quenched the two films, and PET-MAD relaxed them, and then, with every mass set to 25 u, melted the middle of the stack at 5000 K, held it at 3200 K for 4.5 ps, cooled it to 1400 K in 9 ps and then to 100 K, and relaxed it. r²SCAN in our DFT code at 500 eV (PAW, Γ point, dipole correction) then relaxed it for up to 12 steps, towards 0.12 eV/Å. Atoms tagged 0 stayed where the potentials put them, and those tagged 2 moved as one body. The undoped stacks' and crystalline oxides' values were calculated beforehand in our DFT code, with the same PAW files. A threshold shift is the vacuum step of a blank, which is the same stack with a layer of HfO₂, less this stack's. The learned potential is poor for open 4f shells, so it melted La in place of Pm, and only the DFT relaxation tells the two apart. There Pm is trivalent, with its 4f electrons held in the core, so their levels are left out of the gap.", "check_against_measurements": "This method missed its check: for six elements, differences between mean shifts were 0.32 V off, where 0.25 was allowed and predicting no change gives 0.44. That supports a large change's direction, and not its size. The other quantities are unchecked. No measured shift was compared for Lu. No measured shift was compared for Pm.", "limits": "There is no silicon channel, gate metal or fixed charge, and the layer was put at the interface by hand. The potentials have no explicit long-range electrostatics. PET-MAD's energies favour large dipoles more than r²SCAN's do, so it probably exaggerates differences between layers. The slab's free faces can set its gap. The melt's height is fixed by an assumed volume for each oxide, which the added thickness mostly repeats.", "note": "This is one small glass. Its step scatters from glass to glass by 0.6 to 1.2 V, depending on the layer, so only the mean of many is a prediction. A state's shares are as our DFT code divides it among the atoms, and another division would give other shares.", "caution": "Some of these results are doubtful; see the notes after them.", "zero_of_the_shifts": "The blank only adds HfO₂ to HfO₂, which should shift nothing, yet its vacuum step lies 0.26 ± 0.05 V from that of the stack with no layer, for an unknown cause. So the zero of these shifts is unsure by about that much, and those from the blank were mostly more negative than the measured ones.", "threshold_shift_of_all_cells_V": {"mean": -0.48, "standard_error": 0.073, "cells": 127, "mean_from_the_stack_with_no_layer": -0.215}, "r2SCAN": {"vacuum_step_hafnia_less_silica_eV": 0.72, "slab_gap_eV": 2.975, "highest_filled_state_shares": {"O": 0.94, "Si": 0.01, "Hf": 0.03, "Pm": 0.0, "Lu": 0.01}, "lowest_empty_state_shares": {"O": 0.62, "Si": 0.36, "Hf": 0.0, "Pm": 0.02, "Lu": 0.0}, "threshold_shift_V": -2.108, "largest_force_left_eV_per_angstrom": 0.102, "dopants": {"Lu": {"effective_coordination_number": 5.15, "oxygen_bond_angstrom": 2.222, "share_of_its_oxygens_on_Si": 0.29, "share_of_its_oxygens_on_Hf": 0.76}, "Pm": {"effective_coordination_number": 4.94, "oxygen_bond_angstrom": 2.37, "share_of_its_oxygens_on_Si": 0.45, "share_of_its_oxygens_on_Hf": 0.55}}, "Si_O_Si_bridges": 42, "oxygens_on_one_Si": 11, "O_O_bonds": 0}, "structure_from_the_learned_potentials": {"cell_angstrom": [10.5, 10.5, 29.0], "elements": "O O O Si O O Si Si O O O O O O Si O O Si Si O O O Si O O Si Si Si Si O O O Si Si O O O O O O O O O Si O Si O O O O O O Si Si Si O Si O Si O Si O O Si O Si Si O O O O O O O Hf O O O Hf O O O Hf O O O O Hf Hf Hf O Hf Hf Hf O Hf Hf O Hf O Hf Hf O O O Hf Hf O O O O O Hf O O O Hf O O O Hf Hf O Hf O Hf Hf O O O O O O O O O Hf O O O O O O O Pm O O O Lu O O O Pm Pm O Pm O Lu Lu O Lu O O O", "tags": "00101011101100111000011000001111010101111000110011001100011111110000110021212221121112122211212111211121221221111212221222212111111222112222121211111111111111111111", "positions_angstrom": [[1.993, 1.491, 8.796], [4.124, 2.274, 7.4], [1.339, 1.685, 16.539], [9.264, 4.665, 5.875], [8.101, 0.464, 10.445], [5.684, 2.677, 5.368], [4.664, 10.242, 9.453], [3.757, 3.78, 11.223], [9.238, 1.632, 14.626], [8.797, 4.752, 7.43], [7.186, 8.672, 12.236], [0.932, 5.682, 9.521], [2.145, 7.383, 7.86], [10.11, 0.345, 8.552], [6.409, 5.284, 10.511], [9.814, 8.856, 12.283], [3.514, 3.459, 9.663], [0.971, 0.713, 7.789], [4.201, 2.12, 5.794], [4.209, 0.537, 5.432], [8.827, 8.846, 5.885], [1.731, 0.882, 11.84], [8.607, 0.208, 9.034], [0.707, 1.694, 6.506], [6.186, 9.282, 5.864], [2.077, 8.446, 6.627], [9.853, 7.606, 6.195], [4.667, 9.713, 6.252], [2.718, 10.202, 11.523], [8.121, 9.842, 14.169], [7.714, 4.911, 11.418], [6.637, 4.675, 9.025], [0.854, 7.152, 8.824], [8.793, 3.707, 11.267], [7.365, 2.613, 7.499], [5.084, 4.757, 11.263], [4.688, 10.034, 7.841], [5.578, 9.205, 10.355], [0.647, 6.549, 11.973], [0.603, 8.237, 10.008], [4.018, 10.259, 12.558], [10.065, 7.369, 7.821], [2.804, 2.816, 5.221], [7.881, 3.848, 8.416], [3.157, 9.897, 9.995], [8.168, 2.708, 14.135], [1.689, 9.894, 7.232], [1.978, 3.761, 7.498], [10.322, 4.203, 11.52], [6.379, 6.866, 10.43], [3.549, 8.567, 5.951], [7.71, 10.076, 7.888], [8.864, 0.217, 15.386], [1.01, 5.227, 11.069], [2.926, 2.761, 8.366], [8.186, 3.61, 5.202], [1.425, 3.113, 6.112], [5.212, 1.149, 9.986], [8.5, 8.519, 13.272], [8.75, 7.092, 13.909], [5.915, 8.041, 11.44], [8.473, 4.174, 14.757], [6.598, 5.983, 16.213], [0.582, 8.157, 11.636], [9.304, 6.249, 5.458], [7.235, 2.443, 5.876], [7.643, 9.903, 6.278], [7.726, 0.898, 5.586], [8.697, 3.221, 9.7], [2.421, 4.68, 11.587], [0.268, 4.088, 5.542], [0.856, 7.983, 5.643], [8.318, 4.892, 23.746], [1.797, 6.193, 18.494], [1.774, 3.14, 23.369], [5.137, 2.489, 18.05], [8.316, 1.393, 23.741], [0.302, 10.141, 21.984], [9.689, 8.39, 22.271], [6.626, 2.229, 14.345], [9.024, 3.138, 18.013], [0.3, 3.142, 21.982], [4.736, 10.145, 19.121], [4.64, 7.622, 15.29], [4.082, 4.91, 20.107], [3.025, 10.148, 21.786], [1.477, 8.134, 16.843], [1.775, 10.141, 23.372], [1.775, 6.639, 23.365], [7.025, 6.64, 23.373], [7.788, 8.602, 16.754], [0.412, 7.676, 18.515], [4.441, 8.392, 22.268], [8.216, 9.517, 18.423], [3.069, 8.393, 23.738], [1.23, 10.478, 19.902], [3.265, 6.808, 19.676], [5.197, 9.82, 17.163], [7.021, 3.14, 23.37], [4.078, 2.654, 12.301], [3.597, 3.01, 19.446], [2.681, 6.519, 16.473], [0.626, 1.392, 23.798], [7.161, 4.902, 18.865], [3.069, 4.89, 23.736], [9.688, 1.391, 22.27], [5.989, 7.787, 16.998], [5.878, 8.394, 23.798], [5.551, 3.14, 21.98], [2.023, 8.768, 12.112], [0.036, 9.837, 18.311], [1.153, 5.158, 16.184], [1.484, 10.244, 16.594], [3.027, 6.642, 21.782], [10.244, 9.982, 15.67], [5.553, 6.642, 21.983], [4.436, 1.39, 22.27], [0.628, 4.893, 23.796], [3.818, 4.921, 15.79], [8.276, 10.141, 21.787], [7.024, 10.141, 23.37], [9.687, 4.891, 22.271], [8.319, 8.391, 23.744], [2.368, 3.349, 16.127], [0.628, 8.388, 23.796], [8.168, 6.395, 19.686], [3.431, 8.455, 13.916], [2.758, 10.326, 18.437], [1.65, 8.336, 19.97], [9.876, 1.327, 20.14], [2.199, 7.007, 14.425], [8.275, 6.641, 21.788], [0.303, 6.64, 21.976], [5.876, 4.891, 23.795], [6.816, 0.195, 19.165], [1.899, 1.835, 19.893], [4.44, 4.89, 22.266], [5.875, 1.39, 23.796], [3.022, 3.136, 21.783], [3.067, 1.392, 23.746], [4.548, 1.34, 20.215], [8.273, 3.144, 21.786], [9.328, 8.242, 19.895], [5.555, 10.142, 21.977], [6.199, 0.895, 12.001], [2.236, 3.628, 18.174], [8.343, 2.66, 12.415], [9.34, 6.421, 17.968], [5.625, 1.337, 16.337], [7.893, 0.62, 16.639], [1.556, 3.372, 14.236], [4.409, 8.461, 20.153], [5.468, 5.427, 14.462], [7.36, 2.56, 19.496], [6.874, 7.865, 18.926], [0.17, 5.405, 14.241], [3.873, 2.109, 15.389], [0.241, 3.194, 19.292], [2.624, 1.623, 13.665], [9.658, 4.921, 20.212], [8.306, 4.85, 17.007], [4.192, 7.027, 17.871], [2.628, 10.029, 14.875], [4.813, 7.555, 12.514]]}, "structure_after_r2SCAN": {"cell_angstrom": [10.5, 10.5, 29.0], "elements": "O O O Si O O Si Si O O O O O O Si O O Si Si O O O Si O O Si Si Si Si O O O Si Si O O O O O O O O O Si O Si O O O O O O Si Si Si O Si O Si O Si O O Si O Si Si O O O O O O O Hf O O O Hf O O O Hf O O O O Hf Hf Hf O Hf Hf Hf O Hf Hf O Hf O Hf Hf O O O Hf Hf O O O O O Hf O O O Hf O O O Hf Hf O Hf O Hf Hf O O O O O O O O O Hf O O O O O O O Pm O O O Lu O O O Pm Pm O Pm O Lu Lu O Lu O O O", "tags": "00101011101100111000011000001111010101111000110011001100011111110000110021212221121112122211212111211121221221111212221222212111111222112222121211111111111111111111", "positions_angstrom": [[1.993, 1.491, 8.796], [4.124, 2.274, 7.4], [1.466, 1.778, 15.908], [9.264, 4.665, 5.875], [8.041, 0.561, 10.434], [5.684, 2.677, 5.368], [4.735, 10.308, 9.447], [3.824, 3.802, 11.181], [9.219, 1.644, 14.275], [8.797, 4.752, 7.43], [7.351, 8.287, 12.12], [0.936, 5.687, 9.508], [2.145, 7.383, 7.86], [10.11, 0.345, 8.552], [6.414, 5.366, 10.4], [9.89, 8.924, 12.219], [3.544, 3.507, 9.619], [0.971, 0.713, 7.789], [4.201, 2.12, 5.794], [4.209, 0.537, 5.432], [8.827, 8.846, 5.885], [1.766, 0.957, 11.779], [8.597, 0.219, 9.056], [0.707, 1.694, 6.506], [6.186, 9.282, 5.864], [2.077, 8.446, 6.627], [9.853, 7.606, 6.195], [4.667, 9.713, 6.252], [2.775, 10.301, 11.474], [8.071, 9.838, 13.978], [7.841, 5.194, 11.183], [6.598, 4.655, 8.957], [0.854, 7.152, 8.824], [8.825, 3.89, 11.184], [7.365, 2.613, 7.499], [5.22, 4.699, 11.27], [4.688, 10.034, 7.841], [5.695, 9.363, 10.419], [0.757, 6.61, 11.946], [0.636, 8.266, 9.969], [4.082, 10.351, 12.499], [10.065, 7.369, 7.821], [2.804, 2.816, 5.221], [7.881, 3.848, 8.416], [3.233, 9.936, 9.967], [8.174, 2.821, 13.975], [1.689, 9.894, 7.232], [1.978, 3.761, 7.498], [10.366, 4.287, 11.529], [6.138, 6.913, 10.208], [3.549, 8.567, 5.951], [7.71, 10.076, 7.888], [8.826, 0.291, 15.148], [1.086, 5.271, 11.063], [2.926, 2.761, 8.366], [8.186, 3.61, 5.202], [1.425, 3.113, 6.112], [5.214, 1.259, 9.892], [8.595, 8.495, 13.189], [9.015, 7.161, 13.932], [5.954, 8.055, 11.355], [8.595, 4.243, 14.622], [6.656, 6.212, 16.017], [0.654, 8.213, 11.594], [9.304, 6.249, 5.458], [7.235, 2.443, 5.876], [7.643, 9.903, 6.278], [7.726, 0.898, 5.586], [8.764, 3.299, 9.661], [2.531, 4.767, 11.514], [0.268, 4.088, 5.542], [0.856, 7.983, 5.643], [8.29, 5.112, 23.55], [1.778, 6.365, 18.364], [1.745, 3.36, 23.174], [5.195, 2.746, 17.909], [8.287, 1.613, 23.545], [0.274, 10.361, 21.788], [9.66, 8.61, 22.075], [6.632, 2.35, 14.188], [9.028, 3.326, 17.857], [0.272, 3.362, 21.786], [4.748, 10.364, 18.94], [4.718, 7.832, 15.137], [4.05, 5.117, 19.909], [2.997, 10.368, 21.59], [1.477, 8.303, 16.698], [1.746, 10.361, 23.176], [1.746, 6.859, 23.169], [6.997, 6.86, 23.177], [7.805, 8.836, 16.612], [0.4, 7.868, 18.372], [4.412, 8.612, 22.072], [8.222, 9.77, 18.279], [3.04, 8.613, 23.542], [1.247, 10.68, 19.754], [3.27, 7.024, 19.503], [5.206, 10.014, 16.992], [6.993, 3.36, 23.174], [4.1, 2.62, 12.203], [3.608, 3.212, 19.26], [2.649, 6.666, 16.373], [0.597, 1.612, 23.602], [7.162, 5.115, 18.681], [3.04, 5.11, 23.54], [9.66, 1.611, 22.074], [6.021, 7.994, 16.848], [5.849, 8.614, 23.602], [5.522, 3.36, 21.784], [2.086, 8.852, 12.031], [0.039, 10.054, 18.144], [1.142, 5.299, 16.087], [1.443, 10.386, 16.443], [2.999, 6.862, 21.586], [10.212, 10.09, 15.497], [5.525, 6.862, 21.788], [4.407, 1.61, 22.074], [0.599, 5.113, 23.6], [3.821, 5.129, 15.613], [8.248, 10.361, 21.591], [6.995, 10.361, 23.174], [9.658, 5.111, 22.075], [8.29, 8.611, 23.548], [2.438, 3.56, 15.918], [0.599, 8.608, 23.6], [8.141, 6.619, 19.509], [3.439, 8.572, 13.807], [2.747, 10.555, 18.246], [1.663, 8.549, 19.783], [9.802, 1.561, 19.946], [2.212, 7.13, 14.319], [8.247, 6.861, 21.592], [0.274, 6.86, 21.78], [5.848, 5.111, 23.599], [6.823, 0.508, 18.928], [1.875, 2.034, 19.739], [4.411, 5.11, 22.07], [5.846, 1.61, 23.6], [2.993, 3.356, 21.587], [3.039, 1.612, 23.55], [4.509, 1.543, 20.023], [8.244, 3.364, 21.59], [9.333, 8.455, 19.733], [5.526, 10.362, 21.781], [6.052, 1.158, 11.964], [2.226, 3.704, 17.939], [8.195, 2.884, 12.263], [9.324, 6.643, 17.799], [5.684, 1.552, 16.205], [7.879, 0.821, 16.365], [1.636, 3.647, 14.016], [4.401, 8.688, 19.955], [5.43, 5.76, 14.312], [7.397, 2.812, 19.342], [6.872, 8.136, 18.782], [0.236, 5.529, 14.132], [3.964, 2.316, 15.191], [0.218, 3.418, 19.175], [2.485, 1.678, 13.712], [9.635, 5.152, 20.02], [8.332, 5.049, 16.831], [4.197, 7.201, 17.69], [2.625, 10.1, 14.765], [4.845, 7.591, 12.437]]}, "notes_on_the_results": {"known_limit": "Where our DFT code holds a lanthanide's 4f shell in the core, it uses pslibrary's PAW files with an added f projector. That projector was set by agreement with VASP, so a repeat in VASP isn't wholly independent. "}, "run_times": ["melt and quench of 2 cells with the learned potential PET-MAD, 64 runs (164 atoms): 2,799 to 5,466 s each on 4 vCPUs (AMD EPYC, Intel Xeon).", "r²SCAN relaxation in our DFT code, 128 runs (164 atoms): 192 to 1,588 s each on 16 vCPUs (AMD EPYC, Intel Xeon).", "HSE06 single point in our DFT code, 4 runs (164 atoms): 889 to 1,066 s each on 16 vCPUs (Intel Xeon)."]}